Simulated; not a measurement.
{"formula": "InAsF6", "space_group": "R-3", "property": "phonon spectrum", "method": {"name": "harmonic phonons by finite displacements in r²SCAN", "program": "The DFT code for the forces and phonopy 4.13 for the interpolation, with our own scripts for the force constants and sums", "known_error": "In our tests of r²SCAN on insulators without moments, the highest optical frequency at Γ, without any longitudinal shift, was typically 1.3% from the measured one (91 crystals) and the entropy at 298 K 1.2% (62), with nine in ten within about 6 and 4%, but one soft polar mode was 30% too low."}, "notes": ["The force constants are from frozen waves at 6 distinct wavevectors, on a superlattice that is at least 13 Å across.", "The LO–TO splitting is from Born charges and ε∞ found by perturbation theory with r²SCAN.", "The optical frequencies at Γ are without the shift of the longitudinal modes.", "The sums over the modes are given whether or not the crystal survives to each temperature, and leave out anharmonicity and thermal expansion.", "An instability between the calculated wavevectors could be missed, as could a weak one to a uniform strain.", "The Debye temperature is that of a Debye spectrum with the same mean frequency, and can lie far from the usual one, which rests on the sound waves.", "The dispersion's lines are in the reciprocal axes of the conventional cell, and run from Γ up to the wave that doubles the primitive cell. A point with * is interpolated, which is least sure for the lowest branches, and can make a real mode imaginary. At ζ = 0 the longitudinal modes have their shift for that direction.", "Wavevectors q are in the reciprocal axes of the conventional cell.", "The remaining notes are on the crystal's structure and ground state.", "The gap of a halide in r²SCAN is typically 25 to 35% too narrow, by our tests."], "values": {"has_imaginary_modes": false, "highest_frequency_cm-1": 715, "optical_frequencies_at_gamma_cm-1": [30, 30, 53, 70, 71, 71, 234, 235, 235, 352, 357, 357, 367, 367, 370, 550, 550, 654, 658, 658, 659], "highest_longitudinal_frequency_at_gamma_cm-1": 714, "frequencies_at_zone_boundary_cm-1": {"q = (0, 1/2, 1)": [21, 30, 42, 46, 50, 55, 66, 69, 82, 229, 234, 239, 347, 356, 358, 366, 380, 388, 548, 568, 654, 654, 670, 673], "q = (1/2, 0, 1/2)": [22, 35, 39, 46, 53, 62, 69, 75, 85, 231, 237, 241, 348, 352, 358, 366, 372, 401, 546, 549, 654, 657, 662, 715], "q = (0, 0, 3/2)": [36, 36, 52, 52, 54, 58, 75, 75, 88, 229, 237, 237, 348, 348, 349, 383, 383, 387, 550, 550, 653, 667, 667, 675]}, "dispersion_cm-1": {"(ζ, 0, 0)": {"ζ = 0": [0, 0, 0, 30, 53, 70, 71, 71, 88, 234, 235, 236, 352, 357, 357, 367, 370, 391, 549, 549, 654, 658, 659, 711], "ζ = 3/8*": [13, 22, 32, 44, 56, 58, 66, 71, 77, 232, 234, 236, 353, 354, 355, 369, 373, 389, 548, 550, 654, 658, 664, 701], "ζ = 3/4*": [26, 30, 38, 41, 47, 56, 64, 69, 81, 230, 235, 237, 349, 351, 358, 374, 376, 385, 550, 552, 653, 659, 666, 683], "ζ = 9/8*": [31, 31, 32, 41, 42, 54, 67, 71, 82, 230, 235, 237, 348, 350, 358, 376, 378, 383, 549, 551, 653, 661, 667, 679], "ζ = 3/2": [21, 30, 42, 46, 50, 55, 66, 69, 82, 229, 234, 239, 347, 356, 358, 366, 380, 388, 548, 568, 654, 654, 670, 673]}, "(ζ, ζ, 0)": {"ζ = 0": [0, 0, 0, 30, 53, 70, 71, 71, 88, 234, 235, 236, 352, 357, 357, 367, 370, 391, 549, 549, 654, 658, 659, 711], "ζ = 1/6*": [7, 19, 31, 35, 55, 62, 65, 71, 81, 233, 234, 236, 353, 353, 357, 366, 374, 389, 546, 551, 654, 658, 663, 705], "ζ = 1/4*": [10, 26, 37, 47, 55, 56, 60, 73, 76, 232, 234, 237, 351, 355, 357, 365, 377, 388, 545, 554, 654, 657, 666, 697], "ζ = 1/3*": [14, 29, 45, 48, 51, 56, 59, 71, 78, 231, 234, 238, 349, 356, 357, 365, 379, 387, 546, 560, 654, 655, 669, 687], "ζ = 1/2": [21, 30, 42, 46, 50, 55, 66, 69, 82, 229, 234, 239, 347, 356, 358, 366, 380, 388, 548, 568, 654, 654, 670, 673]}, "(0, 0, ζ)": {"ζ = 0": [0, 0, 0, 30, 30, 70, 71, 71, 105, 234, 235, 235, 352, 357, 357, 367, 367, 407, 549, 549, 654, 658, 658, 714], "ζ = 3/8*": [22, 22, 41, 41, 41, 71, 71, 73, 90, 234, 237, 237, 349, 354, 354, 372, 372, 405, 549, 549, 654, 662, 662, 708], "ζ = 3/4": [28, 28, 39, 39, 46, 58, 71, 71, 79, 232, 237, 237, 351, 351, 353, 378, 378, 388, 548, 548, 654, 665, 665, 691], "ζ = 9/8*": [33, 33, 36, 44, 44, 55, 70, 70, 84, 230, 236, 236, 349, 349, 356, 379, 381, 381, 549, 549, 653, 665, 665, 677], "ζ = 3/2": [36, 36, 52, 52, 54, 58, 75, 75, 88, 229, 237, 237, 348, 348, 349, 383, 383, 387, 550, 550, 653, 667, 667, 675]}}, "density_of_states": {"bin_width_cm-1": 40, "percent_of_modes": [11, 24, 3, 0, 0, 12, 0, 0, 12, 12, 0, 0, 0, 7, 1, 0, 14, 3]}, "mean_frequency_cm-1": 298, "mean_frequency_by_element_cm-1": {"In": 44, "As": 341, "F": 333}, "debye_temperature_of_the_mean_frequency_K": 572, "widest_gap_cm-1": 138, "branch_groups": [{"branches": 9, "range_cm-1": [0, 105], "kinetic_energy_percent": {"F": 54, "In": 33, "As": 13}}, {"branches": 3, "range_cm-1": [229, 241], "kinetic_energy_percent": {"F": 100}}, {"branches": 3, "range_cm-1": [347, 359], "kinetic_energy_percent": {"F": 99}}, {"branches": 3, "range_cm-1": [365, 407], "kinetic_energy_percent": {"F": 71, "As": 29}}, {"branches": 2, "range_cm-1": [545, 568], "kinetic_energy_percent": {"F": 100}}, {"branches": 4, "range_cm-1": [653, 715], "kinetic_energy_percent": {"F": 77, "As": 23}}], "zero_point_energy_meV_per_atom": 55.4, "vibrational_free_energy_meV_per_atom": {"50 K": 54, "100 K": 48, "200 K": 29, "298 K": 2, "600 K": -120, "1000 K": -337}, "vibrational_entropy_J_per_K_mol_atoms": {"50 K": 7.1, "100 K": 13.6, "200 K": 23.1, "298 K": 30.5, "600 K": 45.8, "1000 K": 58.1}, "isochoric_heat_capacity_J_per_K_mol_atoms": {"50 K": 7.8, "100 K": 11.1, "200 K": 16.7, "298 K": 20.0, "600 K": 23.4, "1000 K": 24.4}, "isochoric_specific_heat_at_298_K_J_per_g_K": 0.527, "mean_on_site_force_constant_N_per_m": {"In": 18, "As": 808, "F": 176}, "rms_displacement_along_one_axis_at_298_K_Å": {"In": 0.244, "As": 0.162, "F": 0.22}, "rms_displacement_along_one_axis_at_0_K_Å": {"In": 0.064, "As": 0.048, "F": 0.079}, "rms_displacement_by_axis_at_298_K_Å": {"In": {"c": 0.225, "perpendicular to c": 0.253}, "As": {"c": 0.195, "perpendicular to c": 0.144}, "F": {"c": 0.256, "perpendicular to c": 0.199}}}, "structure": {"cell": {"a": 7.447, "c": 7.561}, "sites": [["In", "3a", 0, 0, 0], ["As", "3b", 0, 0, 0.5], ["F", "18f", 0.0593, 0.2128, 0.6344]], "relaxed_in": "r²SCAN", "starting_structure": "a calculated one from the Materials Project"}, "ground_state": {"method": "r²SCAN", "program": "dft", "energy_above_hull_meV_per_atom": 279, "magnetic_order": "none"}, "notes_on_the_results": {"notes": ["The zone's boundary is listed only where a wave doubles the cell. The softest mode there has 62% of its kinetic energy on In, 24% on F and 14% on As. In moves furthest."]}, "run_times": {"this_property": ["r²SCAN single point, 43 runs: from 8 s (8 atoms, 128 k-points) to 28 s (16 atoms, 4×4×4 k-mesh) on 4 vCPUs (AMD EPYC), summing to 15 min.", "r²SCAN single point, 16 runs (32 atoms, 32 k-points): 12 to 20 s each on 16 vCPUs (AMD EPYC), summing to 4.0 min.", "r²SCAN DFPT permittivity and Born charges with their ground state (8 atoms, 81 k-points, further k-points of its own for the field's response): 8 s on 16 vCPUs (AMD EPYC).", "phonopy, phonon spectrum and thermal properties from given force constants (8 atoms): 2 s on 4 vCPUs (Intel Xeon).", "phonopy, phonon density of states from given force constants (8 atoms): 2 s on 4 vCPUs (Intel Xeon).", "phonopy, phonon dispersion from given force constants (8 atoms): 2 s on 4 vCPUs (Intel Xeon).", "Together these used 2.1 vCPU-hours."]}}